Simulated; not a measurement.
{"formula": "Pt12AlSn3", "space_group": "P4/mmm", "property": "orbital make-up of the electronic states", "method": {"name": "r²SCAN, with Löwdin's projections of the states", "program": "our DFT code", "known_error": "In our tests on 61 crystals, our DFT code and VASP agreed within 0.05 eV on a centre and 1 point on a share nine times in ten, but another choice of orbitals often changes a share by 10 to 60% of itself, and typically moves a centre by 0.1 eV, or by 0.3 for an early metal's d and 0.7 for a metal's p."}, "notes": ["Our DFT code projects the states on free atoms' orbitals, made orthogonal by Löwdin's method, and our own script averages over energy, so counts and shares are approximate.", "A shell's centre is the mean energy of the middle 80% of its filled states, over all its element's atoms, and its marks are the means around their 10% and 90% points. Its count includes its share of the bonds, so a formally empty shell has one too.", "Energies are from the Fermi level, and states are counted down to −12 eV, or −17 for Al 3p, Sn 5s and Sn 5p. A shell may have gaps between its marks, so its centre is a mean and needn't be a level. Weight in a distant band can pull a mark far out, and the centre too.", "Densities of states are of both spins, and are converged to about 5%, except beside narrow peaks and in dips. Those at the Fermi level are averaged over about 0.1 eV, so beside a steep edge they take in its tail.", "The rest of the states lies in shells that aren't named, such as most elements' outer s, or in no orbital, as between the atoms. Most metals' empty p shells aren't projected on, so their neighbours' counts and shares take in part of that weight.", "These states are calculated without spin–orbit coupling, which would split Pt 5d and Sn 5p."], "structure": {"cell": {"a": 3.991, "c": 15.978}, "sites": [["Pt", "1a", 0, 0, 0], ["Pt", "1b", 0, 0, 0.5], ["Pt", "2g", 0, 0, 0.2461], ["Pt", "4i", 0, 0.5, 0.1172], ["Pt", "4i", 0, 0.5, 0.3728], ["Al", "1c", 0.5, 0.5, 0], ["Sn", "1d", 0.5, 0.5, 0.5], ["Sn", "2h", 0.5, 0.5, 0.2439]], "relaxed_in": "r²SCAN", "starting_structure": "a calculated one from the Alexandria database"}, "values": {"filled_shells": {"Pt 5d": {"electrons_per_atom": 9.0, "centre_eV": -3.51, "lower_mark_eV": -6.0, "upper_mark_eV": -1.2}, "Al 3p": {"electrons_per_atom": 2.0, "centre_eV": -5.14, "lower_mark_eV": -8.0, "upper_mark_eV": -2.0}, "Sn 5s": {"electrons_per_atom": 1.4, "centre_eV": -8.17, "lower_mark_eV": -10.8, "upper_mark_eV": -1.2}, "Sn 5p": {"electrons_per_atom": 2.5, "centre_eV": -5.44, "lower_mark_eV": -7.9, "upper_mark_eV": -2.2}}, "states_at_the_fermi_level_per_eV_per_atom": 0.34, "mean_states_per_eV_per_atom_in_ranges_from_the_fermi_level": {"−1.5 to 0 eV": 0.72, "−0.3 to 0 eV": 0.44, "0 to 0.3 eV": 0.31, "0 to 1.5 eV": 0.38}, "shares_at_the_fermi_level_percent": {"Pt 5d": 97, "Sn 5p": 2, "the rest": 1}, "states_at_the_fermi_level_per_eV_per_atom_of_its_element": {"Pt 5d": 0.44, "Al 3p": 0.021, "Sn 5s": 0.0, "Sn 5p": 0.037}}, "ground_state": {"method": "r²SCAN", "program": "our DFT code", "energy_above_hull_meV_per_atom": 0, "magnetic_order": "none"}, "notes_on_the_results": {"notes": ["Within 1.5 eV of the Fermi level the density of states, per eV and atom and averaged over about 0.1 eV, is highest (1.24) at −1.40 eV. Within 1.5 eV of the Fermi level it is lowest (0.13) at +0.40 eV.", "The remaining notes are on the crystal's structure and ground state.", "Spin–orbit coupling takes the ground state's density of states at the Fermi level from 0.34 to 0.42 per eV per atom."]}, "run_times": {"this_property": ["Our DFT code, r²SCAN single point with density of states (16 atoms, 243 k-points, 1,445-point k-mesh for the density of states): 31 s on 16 vCPUs (AMD EPYC)."]}}